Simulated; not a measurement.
{"material": "amorphous Ta₀.₉Ga₀.₁O₂.₄ on 4H-SiC", "family": "amorphous insulators on GaN and silicon carbide", "design": {"channel": "4H-SiC", "host": "Ta", "guest": "Ga", "share": 0.1, "nitrogen": 0}, "what": "one periodic stack of amorphous Ta₀.₉Ga₀.₁O₂.₄ and 4H-SiC(0001), with two interfaces", "formula": "Ga3Ta25C120H24O79Si120", "method": "Quenched from the melt with the learned potential PET-MAD, and partly relaxed in r²SCAN with the channel's inner planes held. The barriers use this stack's line-up, HSE06 edges for the channel, and dielectric-dependent PBE0 edges for the vibrating glass. The channel is two mirrored halves, whose backs are capped with hydrogen and face each other across a gap.", "check_against_measurements": {"summary": "Barriers for holes were compared with 18 photoemission values from three groups, mostly of simple oxides on GaN. A change of insulator within one group's values was 0.63 eV off, against 1.03 eV for predicting no change, but among the metal oxides alone it was hardly better than predicting no change. Barriers for electrons failed the same check (1.6 eV off, no better than no change), and oxynitrides, the interface's own dipole and the other properties are unchecked.", "properties": {"barrier for holes": {"bar": "missed, with an error in a change of 0.63 eV, where 0.5 was allowed and predicting no change gives 1.03", "least_change_taken_as_resolved": "0.65 eV"}}, "failed": {"barrier for electrons": "an error in a change of 1.63 eV, against a bar of 0.50 and 1.60 for predicting no change"}}, "known_limit": "Against 12 measured cases on GaN and SiC, ten of this method's conduction edges were within about 0.8 eV, as often high as low. MgO's was about 3 eV too low, and that of an oxide of Al and Ti 1.5 eV too high. So a change in the barrier for electrons between insulators was no better than predicting none.", "caveats": ["By our own rule, a cell is partly crystallised if its cations' strongest Bragg peak is over half a perfect crystal's. Glassy ones have 0.15 to 0.4 of it, and some lie between.", "The hybrid's gaps of these glasses can miss those of real films by about 2 eV either way. Silica's is 9.9 eV against a measured 8.9 (Afanas'ev and Stesmans, 2000), and MgO's barriers on GaN are 2.3 eV for holes and 0.1 for electrons, against a measured 1.2 and 2.8 (Supardan and colleagues, 2019)."], "quench_ps": 13.8, "partly_crystallised": false, "strongest_bragg_peak_of_the_cations": 0.224, "barriers_ev": {"electrons": 0.803, "holes": 1.717}, "r2scan_gap_at_one_k_point_ev": 1.685, "largest_force_left_ev_angstrom": 0.127, "structure_from_learned_potential": {"lattice_angstrom": [[9.228, 5.328, 0.0], [-9.228, 5.328, 0.0], [0.0, 0.0, 44.83]], "sites_fractional": [["Si", 0.0007, 0.5055, 0.6095], ["Si", 0.1681, 0.841, 0.6115], ["Si", 0.9984, 0.0046, 0.611], ["Si", 0.1652, 0.3429, 0.6124], ["Si", 0.3337, 0.6713, 0.6112], ["Si", 0.3345, 0.1748, 0.6097], ["Si", 0.4937, 0.4956, 0.6146], ["Si", 0.6668, 0.8384, 0.612], ["Si", 0.4996, 0.0093, 0.6119], ["Si", 0.6672, 0.3378, 0.6081], ["Si", 0.8372, 0.6656, 0.6137], ["Si", 0.8287, 0.1702, 0.612], ["C", 0.1685, 0.6737, 0.5971], ["C", 0.333, 0.0055, 0.5969], ["C", 0.1649, 0.173, 0.598], ["C", 0.3344, 0.5043, 0.5977], ["C", 0.5004, 0.8397, 0.5984], ["C", 0.5, 0.3387, 0.5963], ["C", 0.666, 0.6664, 0.6009], ["C", 0.8321, 0.0045, 0.5974], ["C", 0.6656, 0.1689, 0.5962], ["C", 0.8348, 0.5047, 0.5959], ["C", 0.9988, 0.8361, 0.5983], ["C", 0.9968, 0.3354, 0.5976], ["Si", 0.1672, 0.6682, 0.5551], ["Si", 0.3334, 0.0007, 0.5551], ["Si", 0.1661, 0.168, 0.5555], ["Si", 0.3339, 0.5005, 0.5557], ["Si", 0.5001, 0.8346, 0.5557], ["Si", 0.4997, 0.3347, 0.5548], ["Si", 0.6663, 0.666, 0.5567], ["Si", 0.833, 0.001, 0.5553], ["Si", 0.6665, 0.1664, 0.5547], ["Si", 0.8338, 0.5013, 0.5546], ["Si", 0.9994, 0.8333, 0.5556], ["Si", 0.9992, 0.3331, 0.5554], ["C", 0.1667, 0.5, 0.5412], ["C", 0.3333, 0.8333, 0.5412], ["C", 0.1667, 1.0, 0.5412], ["C", 0.3333, 0.3333, 0.5412], ["C", 0.5, 0.6667, 0.5412], ["C", 0.5, 0.1667, 0.5412], ["C", 0.6667, 0.5, 0.5412], ["C", 0.8333, 0.8333, 0.5412], ["C", 0.6667, 1.0, 0.5412], ["C", 0.8333, 0.3333, 0.5412], ["C", 0.0, 0.6667, 0.5412], ["C", 0.0, 0.1667, 0.5412], ["Si", 0.1667, 0.5, 0.499], ["Si", 0.3333, 0.8333, 0.499], ["Si", 0.1667, 1.0, 0.499], ["Si", 0.3333, 0.3333, 0.499], ["Si", 0.5, 0.6667, 0.499], ["Si", 0.5, 0.1667, 0.499], ["Si", 0.6667, 0.5, 0.499], ["Si", 0.8333, 0.8333, 0.499], ["Si", 0.6667, 1.0, 0.499], ["Si", 0.8333, 0.3333, 0.499], ["Si", 0.0, 0.6667, 0.499], ["Si", 0.0, 0.1667, 0.499], ["C", 0.1667, 0.6667, 0.4849], ["C", 0.3333, 0.0, 0.4849], ["C", 0.1667, 0.1667, 0.4849], ["C", 0.3333, 0.5, 0.4849], ["C", 0.5, 0.8333, 0.4849], ["C", 0.5, 0.3333, 0.4849], ["C", 0.6667, 0.6667, 0.4849], ["C", 0.8333, 0.0, 0.4849], ["C", 0.6667, 0.1667, 0.4849], ["C", 0.8333, 0.5, 0.4849], ["C", 0.0, 0.8333, 0.4849], ["C", 0.0, 0.3333, 0.4849], ["Si", 0.1667, 0.6667, 0.4428], ["Si", 0.3333, 0.0, 0.4428], ["Si", 0.1667, 0.1667, 0.4428], ["Si", 0.3333, 0.5, 0.4428], ["Si", 0.5, 0.8333, 0.4428], ["Si", 0.5, 0.3333, 0.4428], ["Si", 0.6667, 0.6667, 0.4428], ["Si", 0.8333, 0.0, 0.4428], ["Si", 0.6667, 0.1667, 0.4428], ["Si", 0.8333, 0.5, 0.4428], ["Si", 0.0, 0.8333, 0.4428], ["Si", 0.0, 0.3333, 0.4428], ["C", 1.0, 0.5, 0.4289], ["C", 0.1667, 0.8333, 0.4289], ["C", 0.0, 0.0, 0.4289], ["C", 0.1667, 0.3333, 0.4289], ["C", 0.3333, 0.6667, 0.4289], ["C", 0.3333, 0.1667, 0.4289], ["C", 0.5, 0.5, 0.4289], ["C", 0.6667, 0.8333, 0.4289], ["C", 0.5, 1.0, 0.4289], ["C", 0.6667, 0.3333, 0.4289], ["C", 0.8333, 0.6667, 0.4289], ["C", 0.8333, 0.1667, 0.4289], ["Si", 1.0, 0.5, 0.3866], ["Si", 0.1667, 0.8333, 0.3866], ["Si", 0.0, 0.0, 0.3866], ["Si", 0.1667, 0.3333, 0.3866], ["Si", 0.3333, 0.6667, 0.3866], ["Si", 0.3333, 0.1667, 0.3866], ["Si", 0.5, 0.5, 0.3866], ["Si", 0.6667, 0.8333, 0.3866], ["Si", 0.5, 1.0, 0.3866], ["Si", 0.6667, 0.3333, 0.3866], ["Si", 0.8333, 0.6667, 0.3866], ["Si", 0.8333, 0.1667, 0.3866], ["C", 0.1667, 0.6667, 0.3726], ["C", 0.3333, 0.0, 0.3726], ["C", 0.1667, 0.1667, 0.3726], ["C", 0.3333, 0.5, 0.3726], ["C", 0.5, 0.8333, 0.3726], ["C", 0.5, 0.3333, 0.3726], ["C", 0.6667, 0.6667, 0.3726], ["C", 0.8333, 0.0, 0.3726], ["C", 0.6667, 0.1667, 0.3726], ["C", 0.8333, 0.5, 0.3726], ["C", 0.0, 0.8333, 0.3726], ["C", 0.0, 0.3333, 0.3726], ["H", 0.1667, 0.6667, 0.3487], ["H", 0.3333, 0.0, 0.3487], ["H", 0.1667, 0.1667, 0.3487], ["H", 0.3333, 0.5, 0.3487], ["H", 0.5, 0.8333, 0.3487], ["H", 0.5, 0.3333, 0.3487], ["H", 0.6667, 0.6667, 0.3487], ["H", 0.8333, 0.0, 0.3487], ["H", 0.6667, 0.1667, 0.3487], ["H", 0.8333, 0.5, 0.3487], ["H", 0.0, 0.8333, 0.3487], ["H", 0.0, 0.3333, 0.3487], ["Si", 0.9936, 0.4955, 0.0024], ["Si", 0.1587, 0.8257, 0.998], ["Si", 0.0029, 0.0014, 0.9994], ["Si", 0.1601, 0.3331, 0.9997], ["Si", 0.3324, 0.6659, 0.0072], ["Si", 0.3278, 0.1665, 0.0], ["Si", 0.509, 0.5062, 0.9984], ["Si", 0.6725, 0.8315, 0.9998], ["Si", 0.4972, 0.0056, 0.9987], ["Si", 0.6661, 0.3364, 0.0027], ["Si", 0.8345, 0.6683, 0.0014], ["Si", 0.8309, 0.1611, 0.9986], ["C", 0.1652, 0.6645, 0.0146], ["C", 0.3278, 0.9967, 0.0126], ["C", 0.1656, 0.1692, 0.0141], ["C", 0.3353, 0.4997, 0.0128], ["C", 0.5013, 0.8365, 0.0115], ["C", 0.4965, 0.3336, 0.0141], ["C", 0.668, 0.6675, 0.0154], ["C", 0.8343, 0.9988, 0.0142], ["C", 0.6655, 0.1661, 0.0136], ["C", 0.8312, 0.501, 0.0159], ["C", 0.0014, 0.8347, 0.0143], ["C", 0.9946, 0.3296, 0.0146], ["Si", 0.1661, 0.6667, 0.0571], ["Si", 0.3319, 0.9996, 0.0555], ["Si", 0.1661, 0.1667, 0.056], ["Si", 0.3338, 0.4991, 0.0564], ["Si", 0.5011, 0.835, 0.0562], ["Si", 0.4992, 0.3337, 0.0561], ["Si", 0.6675, 0.6669, 0.0565], ["Si", 0.8342, 0.9998, 0.0559], ["Si", 0.6667, 0.1665, 0.0559], ["Si", 0.8326, 0.5, 0.0571], ["Si", 0.0005, 0.8343, 0.056], ["Si", 0.9983, 0.3315, 0.0563], ["C", 0.1667, 0.5, 0.0701], ["C", 0.3333, 0.8333, 0.0701], ["C", 0.1667, 1.0, 0.0701], ["C", 0.3333, 0.3333, 0.0701], ["C", 0.5, 0.6667, 0.0701], ["C", 0.5, 0.1667, 0.0701], ["C", 0.6667, 0.5, 0.0701], ["C", 0.8333, 0.8333, 0.0701], ["C", 0.6667, 1.0, 0.0701], ["C", 0.8333, 0.3333, 0.0701], ["C", 0.0, 0.6667, 0.0701], ["C", 0.0, 0.1667, 0.0701], ["Si", 0.1667, 0.5, 0.1123], ["Si", 0.3333, 0.8333, 0.1123], ["Si", 0.1667, 1.0, 0.1123], ["Si", 0.3333, 0.3333, 0.1123], ["Si", 0.5, 0.6667, 0.1123], ["Si", 0.5, 0.1667, 0.1123], ["Si", 0.6667, 0.5, 0.1123], ["Si", 0.8333, 0.8333, 0.1123], ["Si", 0.6667, 1.0, 0.1123], ["Si", 0.8333, 0.3333, 0.1123], ["Si", 0.0, 0.6667, 0.1123], ["Si", 0.0, 0.1667, 0.1123], ["C", 0.1667, 0.6667, 0.1264], ["C", 0.3333, 0.0, 0.1264], ["C", 0.1667, 0.1667, 0.1264], ["C", 0.3333, 0.5, 0.1264], ["C", 0.5, 0.8333, 0.1264], ["C", 0.5, 0.3333, 0.1264], ["C", 0.6667, 0.6667, 0.1264], ["C", 0.8333, 0.0, 0.1264], ["C", 0.6667, 0.1667, 0.1264], ["C", 0.8333, 0.5, 0.1264], ["C", 0.0, 0.8333, 0.1264], ["C", 0.0, 0.3333, 0.1264], ["Si", 0.1667, 0.6667, 0.1685], ["Si", 0.3333, 0.0, 0.1685], ["Si", 0.1667, 0.1667, 0.1685], ["Si", 0.3333, 0.5, 0.1685], ["Si", 0.5, 0.8333, 0.1685], ["Si", 0.5, 0.3333, 0.1685], ["Si", 0.6667, 0.6667, 0.1685], ["Si", 0.8333, 0.0, 0.1685], ["Si", 0.6667, 0.1667, 0.1685], ["Si", 0.8333, 0.5, 0.1685], ["Si", 0.0, 0.8333, 0.1685], ["Si", 0.0, 0.3333, 0.1685], ["C", 1.0, 0.5, 0.1824], ["C", 0.1667, 0.8333, 0.1824], ["C", 0.0, 0.0, 0.1824], ["C", 0.1667, 0.3333, 0.1824], ["C", 0.3333, 0.6667, 0.1824], ["C", 0.3333, 0.1667, 0.1824], ["C", 0.5, 0.5, 0.1824], ["C", 0.6667, 0.8333, 0.1824], ["C", 0.5, 1.0, 0.1824], ["C", 0.6667, 0.3333, 0.1824], ["C", 0.8333, 0.6667, 0.1824], ["C", 0.8333, 0.1667, 0.1824], ["Si", 1.0, 0.5, 0.2247], ["Si", 0.1667, 0.8333, 0.2247], ["Si", 0.0, 0.0, 0.2247], ["Si", 0.1667, 0.3333, 0.2247], ["Si", 0.3333, 0.6667, 0.2247], ["Si", 0.3333, 0.1667, 0.2247], ["Si", 0.5, 0.5, 0.2247], ["Si", 0.6667, 0.8333, 0.2247], ["Si", 0.5, 1.0, 0.2247], ["Si", 0.6667, 0.3333, 0.2247], ["Si", 0.8333, 0.6667, 0.2247], ["Si", 0.8333, 0.1667, 0.2247], ["C", 0.1667, 0.6667, 0.2387], ["C", 0.3333, 0.0, 0.2387], ["C", 0.1667, 0.1667, 0.2387], ["C", 0.3333, 0.5, 0.2387], ["C", 0.5, 0.8333, 0.2387], ["C", 0.5, 0.3333, 0.2387], ["C", 0.6667, 0.6667, 0.2387], ["C", 0.8333, 0.0, 0.2387], ["C", 0.6667, 0.1667, 0.2387], ["C", 0.8333, 0.5, 0.2387], ["C", 0.0, 0.8333, 0.2387], ["C", 0.0, 0.3333, 0.2387], ["H", 0.1667, 0.6667, 0.2626], ["H", 0.3333, 0.0, 0.2626], ["H", 0.1667, 0.1667, 0.2626], ["H", 0.3333, 0.5, 0.2626], ["H", 0.5, 0.8333, 0.2626], ["H", 0.5, 0.3333, 0.2626], ["H", 0.6667, 0.6667, 0.2626], ["H", 0.8333, 0.0, 0.2626], ["H", 0.6667, 0.1667, 0.2626], ["H", 0.8333, 0.5, 0.2626], ["H", 0.0, 0.8333, 0.2626], ["H", 0.0, 0.3333, 0.2626], ["O", 0.9721, 0.9927, 0.8484], ["O", 0.1335, 0.7865, 0.9629], ["O", 0.5474, 0.567, 0.9043], ["O", 0.2143, 0.2086, 0.8759], ["Ta", 0.9792, 0.1288, 0.7436], ["Ga", 0.5898, 0.4445, 0.8247], ["O", 0.6882, 0.8271, 0.9639], ["Ta", 0.4908, 0.875, 0.7157], ["Ta", 0.1965, 0.8452, 0.871], ["O", 0.0961, 0.5362, 0.6965], ["O", 0.8016, 0.6679, 0.7473], ["Ta", 0.834, 0.9493, 0.6766], ["O", 0.8281, 0.602, 0.9148], ["O", 0.6108, 0.2824, 0.8289], ["O", 0.3884, 0.0233, 0.878], ["O", 0.9824, 0.0022, 0.6476], ["O", 0.0131, 0.9587, 0.7438], ["O", 0.4468, 0.6027, 0.8523], ["O", 0.3415, 0.9059, 0.7021], ["O", 0.675, 0.3396, 0.6438], ["Ta", 0.9758, 0.4321, 0.7796], ["O", 0.5394, 0.5312, 0.9631], ["O", 0.7243, 0.8395, 0.8166], ["O", 0.937, 0.1129, 0.7027], ["O", 0.2152, 0.1899, 0.811], ["O", 0.8245, 0.1414, 0.9626], ["O", 0.2731, 0.3856, 0.6998], ["O", 0.4911, 0.3605, 0.8617], ["O", 0.594, 0.0254, 0.8051], ["O", 0.3285, 0.1675, 0.963], ["O", 0.8033, 0.0143, 0.7657], ["Ga", 0.0754, 0.3553, 0.9287], ["O", 0.6839, 0.1498, 0.861], ["O", 0.4288, 0.313, 0.7339], ["Ga", 0.8555, 0.0042, 0.9417], ["O", 0.0106, 0.5196, 0.6455], ["O", 0.9828, 0.4989, 0.9671], ["O", 0.0259, 0.7302, 0.7093], ["O", 0.7427, 0.6096, 0.8357], ["O", 0.8054, 0.4018, 0.6952], ["Ta", 0.6838, 0.2194, 0.6749], ["O", 0.4742, 0.4329, 0.7942], ["O", 0.3917, 0.6746, 0.7054], ["O", 0.6676, 0.8644, 0.7082], ["O", 0.6427, 0.2472, 0.909], ["O", 0.6783, 0.8569, 0.6484], ["O", 0.2009, 0.4029, 0.8509], ["O", 0.142, 0.972, 0.9044], ["O", 0.577, 0.5224, 0.7025], ["O", 0.7728, 0.2744, 0.7794], ["O", 0.1793, 0.8633, 0.6483], ["O", 0.0054, 0.4658, 0.9149], ["Ta", 0.373, 0.9424, 0.7919], ["O", 0.1528, 0.3394, 0.9644], ["O", 0.3372, 0.182, 0.646], ["Ta", 0.8828, 0.8018, 0.8292], ["O", 0.28, 0.9195, 0.8273], ["O", 0.4111, 0.1296, 0.7816], ["Ta", 0.2444, 0.5261, 0.6788], ["O", 0.4864, 0.9068, 0.756], ["Ta", 0.3144, 0.0227, 0.6739], ["Ta", 0.354, 0.2667, 0.7716], ["O", 0.1652, 0.3708, 0.6481], ["Ta", 0.0179, 0.7872, 0.7507], ["O", 0.9897, 0.311, 0.7496], ["Ta", 0.2897, 0.5997, 0.8298], ["Ta", 0.9987, 0.6231, 0.9334], ["O", 0.5046, 0.2086, 0.6886], ["O", 0.4038, 0.2395, 0.9126], ["Ta", 0.675, 0.6912, 0.7238], ["O", 0.4949, 0.0315, 0.962], ["O", 0.9112, 0.4254, 0.8219], ["Ta", 0.7662, 0.2269, 0.8203], ["O", 0.8383, 0.7974, 0.6943], ["O", 0.8603, 0.6497, 0.6499], ["O", 0.839, 0.6661, 0.9653], ["O", 0.9703, 0.8116, 0.7943], ["O", 0.9828, 0.5894, 0.7632], ["O", 0.014, 0.7806, 0.8568], ["O", 0.7947, 0.8482, 0.9156], ["Ta", 0.5153, 0.1985, 0.9413], ["O", 0.6536, 0.3386, 0.9659], ["Ta", 0.3795, 0.4409, 0.8795], ["Ta", 0.5471, 0.2034, 0.8709], ["O", 0.1663, 0.4984, 0.7974], ["Ta", 0.948, 0.5819, 0.68], ["Ta", 0.0939, 0.1887, 0.8389], ["O", 0.1717, 0.2299, 0.7579], ["Ta", 0.6982, 0.6637, 0.9322], ["O", 0.4684, 0.4633, 0.6507], ["O", 0.0138, 0.0111, 0.9631], ["O", 0.2134, 0.8543, 0.7655], ["O", 0.8066, 0.1657, 0.6492], ["O", 0.155, 0.7427, 0.9071], ["O", 0.2416, 0.1142, 0.6964], ["Ta", 0.6311, 0.8763, 0.7865], ["O", 0.2242, 0.6884, 0.8554], ["O", 0.3305, 0.669, 0.6476], ["O", 0.0071, 0.1589, 0.9173], ["O", 0.583, 0.7207, 0.7584], ["Ta", 0.1873, 0.1457, 0.9176], ["O", 0.2587, 0.4024, 0.9129], ["O", 0.6368, 0.0708, 0.7027], ["Ta", 0.412, 0.3362, 0.6886], ["O", 0.9298, 0.1912, 0.8215], ["O", 0.416, 0.7621, 0.8048], ["O", 0.4981, 0.0355, 0.6485]]}, "structure_after_r2scan": {"lattice_angstrom": [[9.228, 5.328, 0.0], [-9.228, 5.328, 0.0], [0.0, 0.0, 44.83]], "sites_fractional": [["Si", 0.0021, 0.5007, 0.6086], ["Si", 0.1703, 0.8369, 0.6109], ["Si", 0.9994, 0.9987, 0.6106], ["Si", 0.1658, 0.3366, 0.6113], ["Si", 0.3341, 0.6658, 0.611], ["Si", 0.3367, 0.1704, 0.6106], ["Si", 0.494, 0.4916, 0.6145], ["Si", 0.6692, 0.8353, 0.6125], ["Si", 0.5012, 0.0048, 0.6111], ["Si", 0.6675, 0.3328, 0.6086], ["Si", 0.8398, 0.6604, 0.6131], ["Si", 0.8314, 0.1682, 0.6107], ["C", 0.1697, 0.67, 0.5968], ["C", 0.3345, 0.0025, 0.5968], ["C", 0.167, 0.1679, 0.5982], ["C", 0.335, 0.5001, 0.5973], ["C", 0.5018, 0.8352, 0.5986], ["C", 0.5009, 0.3348, 0.5967], ["C", 0.6675, 0.6633, 0.6013], ["C", 0.8337, 0.001, 0.5973], ["C", 0.6664, 0.1658, 0.5958], ["C", 0.8345, 0.4988, 0.5957], ["C", 0.0006, 0.8318, 0.5978], ["C", 0.9992, 0.3322, 0.5966], ["Si", 0.1675, 0.6677, 0.555], ["Si", 0.3336, 0.0005, 0.555], ["Si", 0.1667, 0.167, 0.5555], ["Si", 0.3341, 0.4999, 0.5555], ["Si", 0.5005, 0.8338, 0.5557], ["Si", 0.4998, 0.334, 0.555], ["Si", 0.6665, 0.6653, 0.5567], ["Si", 0.8331, 0.0002, 0.5553], ["Si", 0.6665, 0.1661, 0.5545], ["Si", 0.8334, 0.5001, 0.5545], ["Si", 0.9997, 0.8325, 0.5555], ["Si", 0.9996, 0.3326, 0.5548], ["C", 0.1667, 0.5, 0.5412], ["C", 0.3333, 0.8333, 0.5412], ["C", 0.1667, 1.0, 0.5412], ["C", 0.3333, 0.3333, 0.5412], ["C", 0.5, 0.6667, 0.5412], ["C", 0.5, 0.1667, 0.5412], ["C", 0.6667, 0.5, 0.5412], ["C", 0.8333, 0.8333, 0.5412], ["C", 0.6667, 1.0, 0.5412], ["C", 0.8333, 0.3333, 0.5412], ["C", 0.0, 0.6667, 0.5412], ["C", 0.0, 0.1667, 0.5412], ["Si", 0.1667, 0.5, 0.499], ["Si", 0.3333, 0.8333, 0.499], ["Si", 0.1667, 1.0, 0.499], ["Si", 0.3333, 0.3333, 0.499], ["Si", 0.5, 0.6667, 0.499], ["Si", 0.5, 0.1667, 0.499], ["Si", 0.6667, 0.5, 0.499], ["Si", 0.8333, 0.8333, 0.499], ["Si", 0.6667, 1.0, 0.499], ["Si", 0.8333, 0.3333, 0.499], ["Si", 0.0, 0.6667, 0.499], ["Si", 0.0, 0.1667, 0.499], ["C", 0.1667, 0.6667, 0.4849], ["C", 0.3333, 0.0, 0.4849], ["C", 0.1667, 0.1667, 0.4849], ["C", 0.3333, 0.5, 0.4849], ["C", 0.5, 0.8333, 0.4849], ["C", 0.5, 0.3333, 0.4849], ["C", 0.6667, 0.6667, 0.4849], ["C", 0.8333, 0.0, 0.4849], ["C", 0.6667, 0.1667, 0.4849], ["C", 0.8333, 0.5, 0.4849], ["C", 0.0, 0.8333, 0.4849], ["C", 0.0, 0.3333, 0.4849], ["Si", 0.1667, 0.6667, 0.4428], ["Si", 0.3333, 0.0, 0.4428], ["Si", 0.1667, 0.1667, 0.4428], ["Si", 0.3333, 0.5, 0.4428], ["Si", 0.5, 0.8333, 0.4428], ["Si", 0.5, 0.3333, 0.4428], ["Si", 0.6667, 0.6667, 0.4428], ["Si", 0.8333, 0.0, 0.4428], ["Si", 0.6667, 0.1667, 0.4428], ["Si", 0.8333, 0.5, 0.4428], ["Si", 0.0, 0.8333, 0.4428], ["Si", 0.0, 0.3333, 0.4428], ["C", 1.0, 0.5, 0.4289], ["C", 0.1667, 0.8333, 0.4289], ["C", 0.0, 0.0, 0.4289], ["C", 0.1667, 0.3333, 0.4289], ["C", 0.3333, 0.6667, 0.4289], ["C", 0.3333, 0.1667, 0.4289], ["C", 0.5, 0.5, 0.4289], ["C", 0.6667, 0.8333, 0.4289], ["C", 0.5, 1.0, 0.4289], ["C", 0.6667, 0.3333, 0.4289], ["C", 0.8333, 0.6667, 0.4289], ["C", 0.8333, 0.1667, 0.4289], ["Si", 1.0, 0.5, 0.3866], ["Si", 0.1667, 0.8333, 0.3866], ["Si", 0.0, 0.0, 0.3866], ["Si", 0.1667, 0.3333, 0.3866], ["Si", 0.3333, 0.6667, 0.3866], ["Si", 0.3333, 0.1667, 0.3866], ["Si", 0.5, 0.5, 0.3866], ["Si", 0.6667, 0.8333, 0.3866], ["Si", 0.5, 1.0, 0.3866], ["Si", 0.6667, 0.3333, 0.3866], ["Si", 0.8333, 0.6667, 0.3866], ["Si", 0.8333, 0.1667, 0.3866], ["C", 0.1667, 0.6667, 0.3726], ["C", 0.3333, 0.0, 0.3726], ["C", 0.1667, 0.1667, 0.3726], ["C", 0.3333, 0.5, 0.3726], ["C", 0.5, 0.8333, 0.3726], ["C", 0.5, 0.3333, 0.3726], ["C", 0.6667, 0.6667, 0.3726], ["C", 0.8333, 0.0, 0.3726], ["C", 0.6667, 0.1667, 0.3726], ["C", 0.8333, 0.5, 0.3726], ["C", 0.0, 0.8333, 0.3726], ["C", 0.0, 0.3333, 0.3726], ["H", 0.1667, 0.6667, 0.3487], ["H", 0.3333, 0.0, 0.3487], ["H", 0.1667, 0.1667, 0.3487], ["H", 0.3333, 0.5, 0.3487], ["H", 0.5, 0.8333, 0.3487], ["H", 0.5, 0.3333, 0.3487], ["H", 0.6667, 0.6667, 0.3487], ["H", 0.8333, 0.0, 0.3487], ["H", 0.6667, 0.1667, 0.3487], ["H", 0.8333, 0.5, 0.3487], ["H", 0.0, 0.8333, 0.3487], ["H", 0.0, 0.3333, 0.3487], ["Si", 0.9958, 0.4968, 0.0012], ["Si", 0.1608, 0.8256, 0.9982], ["Si", 0.0008, 0.0008, 0.0], ["Si", 0.1618, 0.3317, 0.9983], ["Si", 0.3319, 0.6657, 0.0068], ["Si", 0.3261, 0.1623, 0.0013], ["Si", 0.5089, 0.5068, 0.998], ["Si", 0.6717, 0.831, 0.9998], ["Si", 0.4966, 0.005, 0.9989], ["Si", 0.6655, 0.3352, 0.0017], ["Si", 0.8334, 0.6677, 0.0012], ["Si", 0.8295, 0.1608, 0.9985], ["C", 0.1651, 0.6641, 0.0149], ["C", 0.3281, 0.995, 0.0136], ["C", 0.1649, 0.1684, 0.0143], ["C", 0.3344, 0.499, 0.0123], ["C", 0.5011, 0.8361, 0.0116], ["C", 0.4962, 0.3329, 0.0136], ["C", 0.6674, 0.6671, 0.0155], ["C", 0.8332, 0.9988, 0.0144], ["C", 0.6654, 0.1665, 0.0135], ["C", 0.8315, 0.4998, 0.015], ["C", 0.0014, 0.8342, 0.014], ["C", 0.9964, 0.3301, 0.0134], ["Si", 0.166, 0.6664, 0.057], ["Si", 0.3319, 0.9988, 0.0558], ["Si", 0.1658, 0.1668, 0.0561], ["Si", 0.3334, 0.499, 0.0561], ["Si", 0.5007, 0.8346, 0.0562], ["Si", 0.4994, 0.3337, 0.0559], ["Si", 0.6674, 0.6668, 0.0565], ["Si", 0.8339, 0.9996, 0.0559], ["Si", 0.6666, 0.1668, 0.0558], ["Si", 0.8325, 0.4994, 0.0565], ["Si", 0.0006, 0.8342, 0.0559], ["Si", 0.9987, 0.3317, 0.0556], ["C", 0.1667, 0.5, 0.0701], ["C", 0.3333, 0.8333, 0.0701], ["C", 0.1667, 1.0, 0.0701], ["C", 0.3333, 0.3333, 0.0701], ["C", 0.5, 0.6667, 0.0701], ["C", 0.5, 0.1667, 0.0701], ["C", 0.6667, 0.5, 0.0701], ["C", 0.8333, 0.8333, 0.0701], ["C", 0.6667, 1.0, 0.0701], ["C", 0.8333, 0.3333, 0.0701], ["C", 0.0, 0.6667, 0.0701], ["C", 0.0, 0.1667, 0.0701], ["Si", 0.1667, 0.5, 0.1123], ["Si", 0.3333, 0.8333, 0.1123], ["Si", 0.1667, 1.0, 0.1123], ["Si", 0.3333, 0.3333, 0.1123], ["Si", 0.5, 0.6667, 0.1123], ["Si", 0.5, 0.1667, 0.1123], ["Si", 0.6667, 0.5, 0.1123], ["Si", 0.8333, 0.8333, 0.1123], ["Si", 0.6667, 1.0, 0.1123], ["Si", 0.8333, 0.3333, 0.1123], ["Si", 0.0, 0.6667, 0.1123], ["Si", 0.0, 0.1667, 0.1123], ["C", 0.1667, 0.6667, 0.1264], ["C", 0.3333, 0.0, 0.1264], ["C", 0.1667, 0.1667, 0.1264], ["C", 0.3333, 0.5, 0.1264], ["C", 0.5, 0.8333, 0.1264], ["C", 0.5, 0.3333, 0.1264], ["C", 0.6667, 0.6667, 0.1264], ["C", 0.8333, 0.0, 0.1264], ["C", 0.6667, 0.1667, 0.1264], ["C", 0.8333, 0.5, 0.1264], ["C", 0.0, 0.8333, 0.1264], ["C", 0.0, 0.3333, 0.1264], ["Si", 0.1667, 0.6667, 0.1685], ["Si", 0.3333, 0.0, 0.1685], ["Si", 0.1667, 0.1667, 0.1685], ["Si", 0.3333, 0.5, 0.1685], ["Si", 0.5, 0.8333, 0.1685], ["Si", 0.5, 0.3333, 0.1685], ["Si", 0.6667, 0.6667, 0.1685], ["Si", 0.8333, 0.0, 0.1685], ["Si", 0.6667, 0.1667, 0.1685], ["Si", 0.8333, 0.5, 0.1685], ["Si", 0.0, 0.8333, 0.1685], ["Si", 0.0, 0.3333, 0.1685], ["C", 1.0, 0.5, 0.1824], ["C", 0.1667, 0.8333, 0.1824], ["C", 0.0, 0.0, 0.1824], ["C", 0.1667, 0.3333, 0.1824], ["C", 0.3333, 0.6667, 0.1824], ["C", 0.3333, 0.1667, 0.1824], ["C", 0.5, 0.5, 0.1824], ["C", 0.6667, 0.8333, 0.1824], ["C", 0.5, 1.0, 0.1824], ["C", 0.6667, 0.3333, 0.1824], ["C", 0.8333, 0.6667, 0.1824], ["C", 0.8333, 0.1667, 0.1824], ["Si", 1.0, 0.5, 0.2247], ["Si", 0.1667, 0.8333, 0.2247], ["Si", 0.0, 0.0, 0.2247], ["Si", 0.1667, 0.3333, 0.2247], ["Si", 0.3333, 0.6667, 0.2247], ["Si", 0.3333, 0.1667, 0.2247], ["Si", 0.5, 0.5, 0.2247], ["Si", 0.6667, 0.8333, 0.2247], ["Si", 0.5, 1.0, 0.2247], ["Si", 0.6667, 0.3333, 0.2247], ["Si", 0.8333, 0.6667, 0.2247], ["Si", 0.8333, 0.1667, 0.2247], ["C", 0.1667, 0.6667, 0.2387], ["C", 0.3333, 0.0, 0.2387], ["C", 0.1667, 0.1667, 0.2387], ["C", 0.3333, 0.5, 0.2387], ["C", 0.5, 0.8333, 0.2387], ["C", 0.5, 0.3333, 0.2387], ["C", 0.6667, 0.6667, 0.2387], ["C", 0.8333, 0.0, 0.2387], ["C", 0.6667, 0.1667, 0.2387], ["C", 0.8333, 0.5, 0.2387], ["C", 0.0, 0.8333, 0.2387], ["C", 0.0, 0.3333, 0.2387], ["H", 0.1667, 0.6667, 0.2626], ["H", 0.3333, 0.0, 0.2626], ["H", 0.1667, 0.1667, 0.2626], ["H", 0.3333, 0.5, 0.2626], ["H", 0.5, 0.8333, 0.2626], ["H", 0.5, 0.3333, 0.2626], ["H", 0.6667, 0.6667, 0.2626], ["H", 0.8333, 0.0, 0.2626], ["H", 0.6667, 0.1667, 0.2626], ["H", 0.8333, 0.5, 0.2626], ["H", 0.0, 0.8333, 0.2626], ["H", 0.0, 0.3333, 0.2626], ["O", 0.9968, 0.9416, 0.8505], ["O", 0.1442, 0.7893, 0.9629], ["O", 0.5628, 0.542, 0.9046], ["O", 0.2053, 0.1778, 0.8828], ["Ta", 0.0028, 0.0985, 0.7432], ["Ga", 0.5878, 0.4265, 0.8311], ["O", 0.6884, 0.828, 0.9638], ["Ta", 0.5108, 0.8527, 0.7134], ["Ta", 0.2382, 0.7867, 0.8647], ["O", 0.1052, 0.5164, 0.6944], ["O", 0.8323, 0.6278, 0.7429], ["Ta", 0.8417, 0.9233, 0.6774], ["O", 0.8553, 0.6243, 0.914], ["O", 0.6457, 0.267, 0.8289], ["O", 0.3887, 0.9865, 0.8744], ["O", 0.9841, 0.9862, 0.6471], ["O", 0.0352, 0.9274, 0.742], ["O", 0.4902, 0.5378, 0.8493], ["O", 0.3626, 0.8901, 0.7012], ["O", 0.6708, 0.3284, 0.6445], ["Ta", 0.0151, 0.4059, 0.7781], ["O", 0.5404, 0.5328, 0.9628], ["O", 0.7624, 0.8097, 0.8162], ["O", 0.9523, 0.0853, 0.7023], ["O", 0.2381, 0.1428, 0.8157], ["O", 0.817, 0.1395, 0.9626], ["O", 0.2788, 0.3624, 0.6994], ["O", 0.4911, 0.302, 0.8636], ["O", 0.6238, 0.998, 0.8033], ["O", 0.3152, 0.1468, 0.9645], ["O", 0.833, 0.991, 0.7652], ["Ga", 0.0818, 0.3563, 0.9266], ["O", 0.7043, 0.1131, 0.8601], ["O", 0.4341, 0.2953, 0.7359], ["Ga", 0.8427, 0.002, 0.9413], ["O", 0.0134, 0.5073, 0.6446], ["O", 0.9959, 0.5063, 0.9657], ["O", 0.062, 0.7229, 0.7071], ["O", 0.7692, 0.5722, 0.8362], ["O", 0.8165, 0.3917, 0.6944], ["Ta", 0.6923, 0.2094, 0.6745], ["O", 0.4778, 0.408, 0.7976], ["O", 0.4089, 0.6552, 0.7033], ["O", 0.6846, 0.8335, 0.7099], ["O", 0.6174, 0.2116, 0.9079], ["O", 0.6838, 0.8524, 0.6491], ["O", 0.2349, 0.3622, 0.8487], ["O", 0.1256, 0.9491, 0.9176], ["O", 0.5893, 0.4939, 0.7011], ["O", 0.8115, 0.2451, 0.7791], ["O", 0.1861, 0.8554, 0.6478], ["O", 0.0066, 0.4655, 0.9137], ["Ta", 0.4134, 0.9256, 0.7875], ["O", 0.1609, 0.3299, 0.9624], ["O", 0.3461, 0.1747, 0.6474], ["Ta", 0.9131, 0.7602, 0.8289], ["O", 0.3213, 0.8724, 0.8233], ["O", 0.4444, 0.1109, 0.781], ["Ta", 0.2544, 0.5069, 0.6774], ["O", 0.5145, 0.8738, 0.7544], ["Ta", 0.324, 0.0038, 0.6747], ["Ta", 0.3717, 0.2409, 0.7739], ["O", 0.1638, 0.3554, 0.6472], ["Ta", 0.0472, 0.7604, 0.7494], ["O", 0.0246, 0.288, 0.7472], ["Ta", 0.341, 0.5491, 0.8261], ["Ta", 0.0216, 0.6353, 0.9315], ["O", 0.5126, 0.1895, 0.6904], ["O", 0.3922, 0.258, 0.9184], ["Ta", 0.6994, 0.6588, 0.7235], ["O", 0.4914, 0.0303, 0.9623], ["O", 0.9534, 0.4011, 0.8209], ["Ta", 0.7989, 0.2091, 0.8205], ["O", 0.8536, 0.7694, 0.693], ["O", 0.8684, 0.6392, 0.6487], ["O", 0.8371, 0.6677, 0.9653], ["O", 0.9906, 0.7728, 0.7922], ["O", 0.0267, 0.5651, 0.7613], ["O", 0.0576, 0.7316, 0.8514], ["O", 0.7822, 0.8458, 0.9147], ["Ta", 0.5066, 0.1942, 0.9413], ["O", 0.651, 0.3347, 0.9645], ["Ta", 0.3824, 0.395, 0.8843], ["Ta", 0.5605, 0.1591, 0.8673], ["O", 0.2059, 0.4624, 0.7944], ["Ta", 0.9587, 0.5722, 0.6788], ["Ta", 0.1117, 0.1427, 0.8425], ["O", 0.1813, 0.1866, 0.7639], ["Ta", 0.7053, 0.6634, 0.9321], ["O", 0.4626, 0.4563, 0.6507], ["O", 0.0075, 0.015, 0.9636], ["O", 0.2475, 0.8382, 0.7623], ["O", 0.8143, 0.171, 0.6474], ["O", 0.1871, 0.7367, 0.905], ["O", 0.2517, 0.0963, 0.6972], ["Ta", 0.6638, 0.8447, 0.7874], ["O", 0.2808, 0.6403, 0.8538], ["O", 0.3303, 0.6567, 0.6473], ["O", 0.001, 0.1549, 0.9179], ["O", 0.6233, 0.6913, 0.7594], ["Ta", 0.169, 0.1223, 0.9271], ["O", 0.2627, 0.4312, 0.908], ["O", 0.6549, 0.0442, 0.6978], ["Ta", 0.4179, 0.317, 0.6874], ["O", 0.951, 0.1535, 0.8253], ["O", 0.4635, 0.7198, 0.8036], ["O", 0.5015, 0.0287, 0.6477]]}, "definitions": "The barrier for holes is the channel's valence edge less the insulator's, and that for electrons is the insulator's conduction edge less the channel's. By our own rule, the glass's valence edge passes over one filled level for every 20 anions, which in oxides usually puts it 0.2 to 0.7 eV under the highest, and with nitrogen can put it further. Its conduction edge passes over up to as many empty levels that are spread over fewer than ten atoms.", "run_times": ["r²SCAN and HSE06 on the channel's crystal (8 atoms): 8 s on 16 vCPUs (Intel Xeon).", "melt, quench and vibrations of the glass with PET-MAD, 6 runs (102 atoms): 1,835 to 2,426 s each on 4 vCPUs (AMD EPYC).", "r²SCAN relaxation of the glass in the DFT code, 6 runs (102 atoms): 229 to 603 s each on 16 vCPUs (AMD EPYC).", "levels of the glass in the DFT code, once with HSE06 and twice with dielectric-dependent PBE0, 6 runs (102 atoms): 253 to 460 s each on 16 vCPUs (AMD EPYC, Intel Xeon).", "melt and quench of the insulator on the channel with PET-MAD, 10 runs (275 atoms): 1,042 to 1,812 s each on 16 vCPUs (AMD EPYC).", "r²SCAN relaxation of the stack in the DFT code, 10 runs (371 atoms): 186 to 407 s each on 16 vCPUs (AMD EPYC, Intel Xeon)."]}